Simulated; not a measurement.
{"formula": "CaPbSn2Cl8", "space_group": "P-1", "property": "Bader charges", "method": {"name": "r²SCAN+rVV10, with Bader's analysis of the density", "program": "our DFT code", "known_error": "In our tests on over 100 crystals, our DFT code's and VASP's mean charges of an element differed by 0.01 e in the median, and by about 0.3 e at most, in perchlorates, where our DFT code's match a calculation with all the electrons."}, "notes": ["A Bader charge is not an oxidation state: in a salt it's usually smaller, and in an alloy it also counts how the atoms share the space.", "Our own script averages the atoms' charges, and gives any maximum of the density on a bond between two like atoms of a non-metal or metalloid to those atoms.", "The values leave out spin–orbit coupling.", "The remaining notes are on the crystal's structure and ground state.", "Without spin–orbit coupling, the gap in r²SCAN+rVV10 of a halide of Tl or Pb is typically about 10% too narrow.", "With spin–orbit coupling a gap in r²SCAN+rVV10 is usually too narrow, so it needn't be nearer the real one than the gap without."], "structure": {"cell": {"a": 5.962, "b": 6.676, "c": 8.828, "alpha": 89.32, "beta": 90.2, "gamma": 89.88}, "sites": [["Ca", "1a", 0, 0, 0], ["Pb", "1b", 0, 0, 0.5], ["Sn", "2i", 0.5282, 0.4966, 0.7549], ["Cl", "2i", 0.2076, 0.8092, 0.7636], ["Cl", "2i", 0.2721, 0.8878, 0.2402], ["Cl", "2i", 0.2559, 0.3353, 0.9548], ["Cl", "2i", 0.2605, 0.3534, 0.5464]], "relaxed_in": "r²SCAN+rVV10", "starting_structure": "a calculated one from the Alexandria database"}, "values": {"mean_charges_e": {"Ca": 1.61, "Pb": 1.36, "Sn": 1.36, "Cl": -0.71}, "mean_basin_volumes_Å3": {"Ca": 13.6, "Pb": 25.0, "Sn": 24.1, "Cl": 32.8}}, "ground_state": {"method": "r²SCAN+rVV10", "program": "our DFT code", "energy_above_hull_meV_per_atom": 51, "magnetic_order": "none"}, "run_times": {"this_property": ["Our DFT code, r²SCAN+rVV10 single point with Bader charges (12 atoms, 120 k-points): 20 s on 16 vCPUs (Intel Xeon)."]}}